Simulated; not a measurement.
{"formula": "ZrNi4Ag", "space_group": "F-43m", "property": "electric field gradients and quadrupole couplings", "method": {"name": "r²SCAN", "program": "our DFT code", "known_error": "In our tests on 74 crystals, 83 quadrupole couplings of various elements lay typically 10% from the measured ones, and within 25% four times in five, though small ones can be far off."}, "notes": ["The gradients are for atoms at rest. Vzz is the tensor's principal value of largest size. A coupling is the size of eQVzz/h, for the isotope's tabulated quadrupole moment Q (Stone, IAEA, INDC(NDS)-0833, 2021).", "The gradient at Ni is less sure than the known error says. In our repeats of gradients over 0.3 × 10²¹ V/m² that passed our other checks, our DFT code's and VASP's sizes differed by over a quarter at 17 of 48 sites of Ni and 12 of 44 of Ir, against 4% of all others."], "caution": "The crystal's structure or ground state is in some doubt; see the notes after the results.", "structure": {"cell": {"a": 6.781}, "sites": [["Zr", "4a", 0, 0, 0], ["Ni", "16e", 0.6243, 0.6243, 0.6243], ["Ag", "4c", 0.25, 0.25, 0.25]], "relaxed_in": "r²SCAN", "starting_structure": "a calculated one, made by putting other elements into a structure from the Materials Project or the Crystallography Open Database and relaxing it with the learned potential PET-OMat"}, "values": {"sites": {"Zr": {"Vzz_1e21_V_per_m2": 0.0}, "Ni": {"Vzz_1e21_V_per_m2": -1.42, "asymmetry": 0.0, "Vzz_axis": "along ⟨111⟩", "isotope": "61Ni", "quadrupole_coupling_size_MHz": 5.57, "highest_NQR_line_MHz": 2.79}, "Ag": {"Vzz_1e21_V_per_m2": 0.0}}}, "ground_state": {"method": "r²SCAN", "program": "our DFT code", "energy_above_hull_meV_per_atom": 0, "magnetic_order": "none", "kind_of_order_is_decided_in_this_method": false}, "notes_on_the_results": {"notes": ["Among the atoms of Ni, Vzz lies along 4 different directions.", "By Löwdin's projections, Ni's d orbitals hold 8.87 electrons, and dxy + dx²−y² − (dxz + dyz)/2 − dz² is +0.11, with z along the axis of Vzz. These counts move charge from anions to cations, so they compare only between sites with like neighbours, and to about 0.03 electron. A positive imbalance makes Vzz more positive, but uneven p orbitals, which aren't counted, often outweigh it.", "The remaining notes are on the crystal's structure and ground state.", "The magnetic order is undecided, since the lowest states are too close to rank with confidence."]}, "run_times": {"this_property": ["Our DFT code, r²SCAN single point with electric field gradients, 2 runs (6 atoms): 14 s (13×13×13 k-mesh) and 33 s (17×17×17 k-mesh) on 4 vCPUs (AMD EPYC).", "Our DFT code, r²SCAN single point (6 atoms, 11×11×11 k-mesh): 13 s on 4 vCPUs (AMD EPYC).", "Together these used 4.0 vCPU-minutes."]}}